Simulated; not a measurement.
{"material": "amorphous Hf₅₄Zr₂₇Y₁₀Si₉ oxide", "nominal_atomic_percent": {"Hf": 18.31, "O": 66.1, "Si": 3.05, "Y": 3.39, "Zr": 9.15}, "how_its_cells_were_made": "The learned potential PET-MAD-S 1.6 cooled 6 melts of about 100 atoms (starting temperature 4000 to 4500 K) at 89 to 99 K/ps, with its pressure corrected to DFT's, to 45% of their starting temperature, and then to 300 K in a few ps. VASP, in r²SCAN+rVV10 without spin, then relaxed each glass's atoms and volume at 0 K. Springs kept the hot anions from pairing. So fast a quench leaves more disorder than a real glass has, and the composition may really crystallise or unmix.", "cell": "Number 1 of 6. One cell's values scatter about the glass's.", "atoms_in_the_cell": {"Hf": 18, "O": 66, "Si": 3, "Y": 4, "Zr": 9}, "structure": {"method": "A learned potential's quench, last relaxed in r²SCAN+rVV10 by our DFT code.", "cubic_cell_side_angstrom": 10.743, "positions_angstrom": {"Hf": [[8.37, 3.7, 4.81], [5.58, 5.24, 3.84], [8.34, 7.68, 3.76], [6.12, 5.98, 7.25], [5.76, 10.04, 1.63], [6.04, 9.76, 8.4], [10.58, 0.45, 5.16], [0.77, 8.12, 4.94], [6.66, 10.56, 5.26], [9.33, 9.79, 7.87], [0.2, 3.06, 1.99], [2.62, 10.64, 2.65], [0.07, 2.74, 7.5], [5.51, 4.31, 10.54], [4.21, 7.31, 0.91], [8.21, 1.55, 10.12], [0.14, 7.68, 1.7], [8.47, 4.62, 9.34]], "O": [[7.35, 1.88, 5.63], [5.29, 7.91, 7.79], [4.7, 9.99, 4.81], [8.81, 2.79, 8.55], [7.63, 9.1, 2.09], [6.06, 4.55, 1.88], [4.89, 6.13, 10.29], [3.44, 3.87, 9.35], [5.62, 6.57, 5.42], [4.78, 3.48, 4.17], [7.64, 2.74, 2.98], [9.79, 8.92, 0.47], [4.56, 2.85, 0.6], [1.92, 3.96, 7.03], [7.44, 3.39, 0.04], [2.1, 6.26, 8.9], [2.92, 5.95, 1.63], [5.86, 8.57, 0.28], [1.72, 3.64, 0.81], [1.84, 10.72, 9.88], [4.24, 2.84, 6.98], [9.61, 1.35, 1.08], [3.49, 5.79, 4.18], [6.32, 4.2, 8.6], [7.69, 5.98, 10.69], [1.48, 10.09, 4.36], [6.36, 0.44, 3.29], [6.78, 4.32, 6.03], [1.32, 9.34, 1.6], [2.7, 9.26, 7.91], [10.0, 7.97, 8.32], [9.71, 0.25, 9.48], [7.03, 0.73, 0.88], [10.63, 9.42, 6.24], [5.38, 0.42, 6.85], [4.15, 0.55, 1.46], [9.81, 4.05, 0.47], [6.79, 1.1, 8.81], [1.64, 4.13, 3.32], [1.37, 1.58, 6.07], [10.11, 8.61, 3.44], [10.2, 1.72, 3.59], [7.75, 9.2, 9.37], [4.1, 5.43, 7.3], [1.17, 6.77, 6.44], [4.4, 10.54, 9.41], [3.1, 8.42, 10.41], [7.57, 9.73, 6.93], [0.46, 6.33, 0.37], [3.22, 1.31, 3.97], [9.48, 7.08, 5.34], [9.68, 4.23, 3.09], [8.92, 6.81, 1.95], [3.99, 8.98, 2.47], [9.82, 0.99, 6.95], [1.41, 1.2, 1.57], [9.82, 3.98, 6.1], [10.37, 4.88, 8.59], [7.66, 5.5, 3.82], [8.65, 10.6, 4.46], [5.41, 6.96, 2.68], [0.98, 2.65, 9.24], [2.91, 8.26, 5.48], [6.74, 8.62, 4.54], [1.19, 6.78, 3.34], [8.05, 6.04, 7.87]], "Si": [[2.31, 5.61, 3.08], [3.03, 9.69, 9.45], [3.37, 4.02, 7.75]], "Y": [[2.78, 1.99, 10.54], [2.75, 3.17, 4.99], [5.33, 2.28, 2.52], [3.1, 10.64, 6.03]], "Zr": [[2.92, 7.22, 7.47], [6.29, 2.41, 7.24], [4.66, 8.07, 4.33], [0.21, 10.62, 0.35], [1.17, 4.85, 10.03], [8.37, 0.86, 2.72], [8.21, 4.74, 1.76], [7.9, 8.04, 0.31], [10.03, 6.4, 7.18]]}}, "density": {"method": "The volume that VASP's r²SCAN+rVV10 gave after the learned potential's quench.", "known_error": "It was 4% from the measured density (root mean square) in 45 oxide glasses and dense films.", "g_per_cm3": 7.41}, "thermal_conductivity": {"method": "Calculated by the harmonic theory of Allen and Feldman, in r²SCAN+rVV10 without spin, by our plane-wave PAW DFT code. That relaxed the cell's atoms again at its volume, to 0.003 eV/Å, and found its force constants by perturbation theory, at 500 eV and Γ. They were interpolated to 4×4×4 wavevectors, with the long-ranged forces of the Born charges. A mode's diffusivity sums its couplings to the others by the heat flux, and we gave that sum's delta function a Gaussian's standard deviation of 1.1 meV, which is four spacings of the lower half of the modes. The modes have Bose–Einstein statistics, and the structure is frozen at every temperature. Anharmonicity, the long free paths of sound waves, any electrons' heat and a film's interfaces are left out.", "known_error": "It usually reads low, and it failed its check on films. For about 55 bulk oxide glasses at room temperature, it gave a median 0.8 of the measured value, and 0.65 to 1.1 for eight in ten. About a quarter of those were measured as diffusivities, which we multiplied by our own heat capacities. For 19 oxide and nitride films the median was 0.8 too, but that range was 0.5 to 1.6, and it predicted the changes between one laboratory's films no better than assuming none. In–Zn and In–Ga–Zn oxides read 0.45 to 0.75, and no oxide of Hf or Zr could be checked. Other temperatures are nearly unchecked, and the cold values can be much lower still, as Si₃N₄'s was at 100 K.", "at_300_k_w_per_m_k": 0.854, "along_x_y_and_z_at_300_k_w_per_m_k": [0.811, 0.895, 0.854], "by_temperature_w_per_m_k": {"100 K": 0.423, "150 K": 0.587, "200 K": 0.708, "250 K": 0.793, "300 K": 0.854, "400 K": 0.928, "500 K": 0.97, "600 K": 0.995}}, "dielectric_response": {"method": "Perturbation theory in r²SCAN+rVV10 by our DFT code, on a shifted 2×2×2 mesh, with the ions' part from the harmonic modes at Γ. One soft mode can dominate that part in a cell.", "known_error": "These weren't themselves checked against measurements. In 356 oxide cells both constants were a median 2% above those of a method in VASP, whose static constant erred by about 25% against measured oxides. That one was 1.6 to 1.8 times too high for five of nine films with much La or Zr, and only 0.4 to 0.6 of the four highest measured constants, those of Nb₂O₅, SrTa₂O₆, LaLuO₃ and a bismuth borate.", "electronic_dielectric_constant": 4.26, "static_dielectric_constant": 21.1, "mean_born_charges_e": {"Hf": 4.97, "O": -2.43, "Si": 3.53, "Y": 3.92, "Zr": 4.98}}, "run_times": ["r²SCAN+rVV10 relaxation, perturbation theory with a field and Allen–Feldman sums in our DFT code (100 atoms): 739 s on 16 vCPUs (AMD EPYC)."]}